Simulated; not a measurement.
{"formula": "V6W5Mn", "space_group": "Immm", "property": "electric field gradients and quadrupole couplings", "method": {"name": "r²SCAN", "program": "dft", "known_error": "In our tests on 74 crystals, none a known magnet or with a U, 83 quadrupole couplings lay typically 10% from the measured ones, but small ones can be far off, and in four salts with nearly degenerate d orbitals Fe's Mössbauer splittings were mostly 1.6 to 3 times too large."}, "notes": ["The gradients are for atoms at rest. Vzz is the tensor's principal value of largest size. A coupling is the size of eQVzz/h, for the isotope's tabulated quadrupole moment Q (Stone, IAEA, INDC(NDS)-0833, 2021). A site's number counts its element's sites in the structure's order.", "Spin–orbit coupling is left out, which can move the gradients at and beside W. In our tests it moved some heavy elements' by next to nothing, and Bi's in Bi₂Se₃ by over half.", "We haven't compared a gradient at W1 and W3 with measurement, so the known error doesn't cover it.", "The gradients are those of the magnetic state, whose order, uneven filling of the orbitals or slight distortion can give a site a gradient or an asymmetry that the structure's symmetry forbids. Where it makes a site's atoms differ, the largest is given. An NQR line leaves out the hyperfine field of that order, which would split it.", "The remaining notes are on the crystal's structure and ground state.", "r²SCAN can give a metal moments that are too large, or that the real one lacks, and can choose the wrong order."], "caution": "Some of these results are doubtful; see the notes after them.", "values": {"sites": {"V1": {"Vzz_1e21_V_per_m2": -0.87, "asymmetry": 0.68, "Vzz_axis": "along c", "isotope": "51V", "quadrupole_coupling_size_MHz": 1.1, "highest_NQR_line_MHz": 0.224}, "V2": {"Vzz_1e21_V_per_m2": 1.09, "asymmetry": 0.09, "Vzz_axis": "along its bonds to Mn and W", "isotope": "51V", "quadrupole_coupling_size_MHz": 1.37, "highest_NQR_line_MHz": 0.293}, "W1": {"Vzz_1e21_V_per_m2": 12.7, "asymmetry": 0.06}, "W2": {"Vzz_1e21_V_per_m2": null}, "W3": {"Vzz_1e21_V_per_m2": -7.44, "asymmetry": 0.0}, "Mn": {"Vzz_1e21_V_per_m2": 0.39, "asymmetry": 0.96, "isotope": "55Mn", "quadrupole_coupling_size_MHz": 3.14, "highest_NQR_line_MHz": 0.836}}}, "structure": {"cell": {"a": 4.298, "b": 6.092, "c": 13.009}, "sites": [["V", "4g", 0, 0.25, 0], ["V", "8l", 0, 0.2504, 0.3334], ["W", "2b", 0, 0.5, 0.5], ["W", "4i", 0, 0, 0.1671], ["W", "4j", 0.5, 0, 0.3356], ["Mn", "2c", 0.5, 0.5, 0]], "relaxed_in": "r²SCAN", "starting_structure": "a calculated one from the Alexandria database"}, "ground_state": {"method": "r²SCAN", "program": "dft", "energy_above_hull_meV_per_atom": 37, "magnetic_order": "antiferromagnetic"}, "notes_on_the_results": {"notes": ["In 10²¹ V/m², Vzz comes out as +1.11 (asymmetry 0.02) at W2. That isn't given as a value, since it changes much with the k-points.", "By Löwdin's projections, V1's d orbitals hold 3.97 electrons, and dxy + dx²−y² − (dxz + dyz)/2 − dz² is −0.05, with z along the axis of Vzz; V2's d orbitals hold 3.97 electrons, and dxy + dx²−y² − (dxz + dyz)/2 − dz² is +0.08, with z along the axis of Vzz. These counts move charge from anions to cations, so they compare only between sites with like neighbours, and to about 0.03 electron. A positive imbalance makes Vzz more positive, but uneven p orbitals, which aren't counted, often outweigh it.", "At W1, W3 and Mn, a coarser mesh of k-points may change the gradient by up to a quarter, or by 0.04 × 10²¹ V/m² where it is small.", "Where the asymmetry is near 1, Vzz's sign and axis say little."]}, "run_times": {"this_property": ["r²SCAN single point with electric field gradients, 2 runs (24 atoms, spin-polarised): 2.6 min (270 k-points) and 6.5 min (576 k-points) on 16 vCPUs (Intel Xeon).", "r²SCAN single point (24 atoms, 270 k-points, spin-polarised): 2.9 min on 16 vCPUs (Intel Xeon).", "Together these used 3.2 vCPU-hours."]}}